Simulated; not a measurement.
{"formula": "CsHSi2O5", "space_group": "Pnma", "property": "Bader charges", "method": {"name": "r²SCAN, with Bader's analysis of the density", "program": "our DFT code", "known_error": "In our tests on over 100 crystals, our DFT code's and VASP's mean charges of an element differed by 0.01 e in the median, and by about 0.3 e at most, in perchlorates, where our DFT code's match a calculation with all the electrons."}, "notes": ["Sites are numbered by element in the order of the structure's list, and are given only where an element's atoms differ by 0.05 e or more.", "A Bader charge is not an oxidation state: in a salt it's usually smaller, and in an alloy it also counts how the atoms share the space.", "Our own script averages the atoms' charges, and gives any maximum of the density on a bond between two like atoms of a non-metal or metalloid to those atoms.", "The remaining notes are on the crystal's structure and ground state.", "The gap in r²SCAN is typically 20 to 30% too narrow, by our tests."], "values": {"mean_charges_e": {"Cs": 0.91, "H": 0.66, "Si": 3.34, "O": -1.65}, "charges_of_unlike_sites_e": {"O1": -1.7, "O2": -1.57, "O3": -1.7}, "mean_basin_volumes_Å3": {"Cs": 38.0, "H": 1.1, "Si": 2.8, "O": 18.5}}, "structure": {"cell": {"a": 4.984, "b": 8.84, "c": 12.866}, "sites": [["Cs", "4c", 0.0721, 0.25, 0.4436], ["H", "4a", 0, 0, 0], ["Si", "8d", 0.027, 0.5701, 0.1818], ["O", "4c", 0.4508, 0.25, 0.6556], ["O", "8d", 0.1036, 0.027, 0.0822], ["O", "8d", 0.221, 0.532, 0.2808]], "relaxed_in": "r²SCAN", "starting_structure": "a calculated one from the Materials Project"}, "ground_state": {"method": "r²SCAN", "program": "our DFT code", "energy_above_hull_meV_per_atom": 0, "magnetic_order": "none"}, "notes_on_the_results": {"notes": ["The basins leave out 3% of the cell, where the density is under 0.001 electrons per bohr³."]}, "run_times": {"this_property": ["Our DFT code, r²SCAN single point with Bader charges (36 atoms, 72 k-points): 24 s on 16 vCPUs (AMD EPYC)."]}}